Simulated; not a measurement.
{"formula": "AgCu2PS4", "space_group": "Pmn2_1", "property": "core-level shift in X-ray photoemission", "of": {"line": "S 2p", "reference": "2H-TaS₂, in space group 194"}, "method": {"name": "r²SCAN without spin–orbit coupling, with a core electron taken out of one atom in a supercell of 32 atoms, and the valence electrons relaxed (ΔSCF). Our own script subtracts the reference crystal's result", "program": "VASP 6.6.1, with our DFT code and pydefect 0.10.1 for a charged supercell's images", "known_error": "In our tests on 31 lines of mostly covalent crystals with a gap and no oxygen or halogen, it missed the measured shifts by 0.3 eV on average, usually too high, and by about 0.9 in diamond, AlN and ZnS, while in ionic oxides most shifts were about 1 eV too high."}, "notes": ["The hole leaves the supercell charged. The screening part includes a correction of +0.32 eV for its periodic images, with the electrons' permittivity of 7.6 to 8.1 that our DFT code gives in r²SCAN.", "Counted from the valence band's top, as the known error's measurements of such crystals are too, a shift tells as much of that top as of the atom's charge. Counted from the Fermi level, as most spectra are, the line would lie higher by up to that top's real distance from the conduction band. The top is r²SCAN's, whose error differs between kinds of state, so a small shift between two crystals with unlike tops may be the functional's.", "The sites of S are numbered as the structure lists them, and a value without a site is the mean over its atoms.", "A positive shift is a higher binding energy than the reference's. The initial-state part is from the level's depth in the ground state, and the screening part is positive where the hole is screened less well than in the reference. Satellites, vibrations and surfaces are left out.", "The level's depth is from the crystal's own cell, and the screening part from two runs of the supercell with the same settings, with the hole and without. There the hole's atom is a species of its own, and the others may have softer PAW files.", "The reference was calculated at its measured structure.", "The remaining notes are on the crystal's structure and ground state.", "r²SCAN puts Cu's and Ag's filled d levels too high, so such a compound's gap is typically 0.6 to 1.1 eV too narrow, and can close."], "values": {"binding_energy_from_the_valence_band_top_eV": 162.47, "binding_energy_shift_eV": 1.66, "initial_state_part_eV": 1.13, "screening_part_eV": 0.53, "binding_energy_from_the_valence_band_top_by_site_eV": {"S1": 162.48, "S2": 162.45, "S3": 162.47}, "binding_energy_shift_by_site_eV": {"S1": 1.67, "S2": 1.64, "S3": 1.66}, "initial_state_part_by_site_eV": {"S1": 1.15, "S2": 1.08, "S3": 1.14}, "screening_part_by_site_eV": {"S1": 0.53, "S2": 0.56, "S3": 0.52}, "counted_from": "the valence band's top", "reference_counted_from": "the Fermi level"}, "structure": {"cell": {"a": 7.634, "b": 6.267, "c": 6.176}, "sites": [["Ag", "2a", 0, 0.1481, 0], ["Cu", "4b", 0.2486, 0.3189, 0.501], ["P", "2a", 0, 0.813, 0.5087], ["S", "2a", 0, 0.1344, 0.5936], ["S", "2a", 0, 0.7789, 0.1741], ["S", "4b", 0.2204, 0.6624, 0.6334]], "relaxed_in": "r²SCAN", "starting_structure": "a calculated one from the Materials Project"}, "ground_state": {"method": "r²SCAN", "program": "our DFT code", "energy_above_hull_meV_per_atom": 0, "magnetic_order": "none"}, "run_times": {"this_property": ["Our DFT code, r²SCAN DFPT permittivity and Born charges with their ground state (16 atoms, 72 k-points, further k-points of its own for the field's response): 49 s on 16 vCPUs (AMD EPYC).", "pydefect, image-charge correction: 1 s on 4 vCPUs (AMD EPYC).", "Its runs, timed or not, include those on its reference."]}}